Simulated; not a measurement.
{"formula": "MgMn3Rh4", "space_group": "Pmmm", "property": "magnetocrystalline anisotropy and orbital moments", "method": {"name": "r²SCAN with spin–orbit coupling, in the projected form, by second variation, summed by tetrahedra", "program": "dft", "known_error": "On 20 ferromagnetic metals in our tests, given their measured structures and orders, it had the measured easy direction for 16 and the anisotropy constant within a factor of two for 10, but another order can reverse its sign. r²SCAN has no unique form for spins that can tilt. On 60 random magnets with small cells, in the DFT code but with smearing, older PAW data and coarser k-meshes, the spin–orbit part in its multicollinear form, which we trust less, differed from the projected form's by a median of 21%, and had the other sign for 6. In the projected form, second variation came within 10% of self-consistent runs for 56 of the 58 of those that had both."}, "notes": ["These values belong to the calculated collinear order, which may well not be the real one, and another order would have others.", "The anisotropy is for 0 K, and includes the dipolar energy. We haven't tested the orbital moments against measurements.", "The remaining notes are on the crystal's structure and ground state.", "r²SCAN can give a metal moments that are too large, or that the real one lacks, and can choose the wrong order.", "r²SCAN's large moments on Mn made several metals' volumes over 5% too large in our tests."], "structure": {"cell": {"a": 3.053, "b": 4.276, "c": 8.618}, "sites": [["Mg", "1a", 0, 0, 0], ["Mn", "1c", 0, 0, 0.5], ["Mn", "2r", 0, 0.5, 0.2507], ["Rh", "1f", 0.5, 0.5, 0], ["Rh", "1h", 0.5, 0.5, 0.5], ["Rh", "2s", 0.5, 0, 0.2537]], "relaxed_in": "r²SCAN", "starting_structure": "a calculated one from the Alexandria database"}, "values": {"anisotropy_constant_MJ_per_m3": 0.7, "anisotropy_energy_meV_per_magnetic_atom": 0.16, "easy_axis": "c", "direction_is_clear_of_the_k_point_error": true, "orbital_moments_μB": {"spins along c": {"Mn1": 0.02, "Mn2": 0.019, "Rh2": -0.003, "Rh3": -0.009}, "spins along a": {"Mn1": 0.02, "Mn2": 0.019, "Rh2": 0.002, "Rh3": 0.009}}}, "ground_state": {"method": "r²SCAN", "program": "dft", "energy_above_hull_meV_per_atom": 0, "magnetic_order": "antiferromagnetic"}, "notes_on_the_results": {"notes": ["In the calculated order, spins are parallel out to 4.30 Å, and opposed in all of the Mn2–Mn2 pairs at 4.32 Å and in none of the Mn1–Mn1 pairs at 5.25 Å. An element's sites are numbered as they come in the structure. The real crystal's pattern can be another.", "Spin–orbit coupling is added to the collinear state by second variation. In r²SCAN the spin moments within atomic spheres are Mn1 ±3.78, Mn2 ±3.80, Rh2 ±0.52, Rh3 ±0.43 μB. The magnetic atoms are taken to be those of Mn1 and Mn2.", "The easiest direction is c. Spins along a cost 0.163 meV per magnetic atom more, and along b, the hardest, 0.164. The barrier between the first two is K = 0.70 MJ/m³, to within about 0.06 from the k-points and how they are summed.", "In meV per magnetic atom, the energy along a less that along c is made of +0.381 from spin–orbit coupling in second variation with smearing, −0.010 from removing the smearing and −0.208 from the dipolar fields between the atoms (without a sample's shape). Half the change in each element's spin–orbit energy is Mg +0.000, Mn −0.096, Rh +0.463. That splits what two elements cause together equally between them, and would add up to the first part if second order were exact.", "Orbital moments are means over a site's atoms, projected on orthogonalised (Löwdin) atomic orbitals, in second variation, and positive where parallel to the atom's spin.", "The dipolar part is summed over the spin density of the run without spin–orbit coupling. It leaves out each atom's field on itself, taking an atom to be all the points that lie nearest to it.", "In its projected form, r²SCAN sees the spin density only along the direction that is being tested, so a tilt of the spins away from that direction has no exchange field.", "The finest k-mesh has 1,600 points. The directions' energies are summed on it by tetrahedra, which have no smearing but converge more slowly with the k-mesh. The density, the spin and orbital moments and the elements' shares have a Gaussian smearing of 0.1 eV. The PAW data and the cutoff, of 528 eV, are the defaults of the DFT code."]}, "run_times": {"this_property": ["r²SCAN single point (16 atoms, 200 k-points, spin-polarised): 37 s on 8 vCPUs (Intel Xeon).", "NumPy and SciPy, dipolar sum over the spin density: 8 s on 8 vCPUs (Intel Xeon).", "r²SCAN single point with force-theorem magnetic anisotropy, continued from the converged state (16 atoms, 200 k-points, 1,600-point k-mesh for the non-self-consistent bands, spin-polarised): 6.7 min on 8 vCPUs (Intel Xeon).", "Together these used 59 vCPU-minutes."]}}